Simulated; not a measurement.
{"material": "amorphous SiO₂/largely crystalline HfO₂ with an oxide layer of 75% Pb and 25% Sc", "family": "dipole layers between amorphous silica and largely crystalline hafnia", "design": {"dopant": "Sc", "codopant": "Pb", "share": 75}, "added_cations_1e14_per_cm2": {"Pb": 5.44, "Sc": 1.81}, "method": "Learned potentials made this structure. NEP89 quenched the two films, and PET-MAD relaxed them, and then, with every mass set to 25 u, melted the middle of the stack at 5000 K, held it at 3200 K for 4.5 ps, cooled it to 1400 K in 9 ps and then to 100 K, and relaxed it. r²SCAN at 500 eV (PAW, Γ point, dipole correction) then relaxed it for up to 12 steps, towards 0.12 eV/Å. Atoms tagged 0 stayed where the potentials put them, and those tagged 2 moved as one body. The undoped stacks' and crystalline oxides' values were calculated beforehand in the DFT code, with the same PAW files. A threshold shift is the vacuum step of a blank, which is the same stack with a layer of HfO₂, less this stack's.", "check_against_measurements": "This method missed its check: for six elements, differences between mean shifts were 0.32 V off, where 0.25 was allowed and predicting no change gives 0.44. That supports a large change's direction, and not its size. The other quantities are unchecked. No measured shift was compared for Pb. Measured with Sc alone, in other stacks: −0.05 V for a whole film of its oxide, with fixed charge taken out (Adachi et al., ECS Transactions 11(4), 157, 2007).", "limits": "There is no silicon channel, gate metal or fixed charge, and the layer was put at the interface by hand. The potentials have no explicit long-range electrostatics. PET-MAD's energies favour large dipoles more than r²SCAN's do, so it probably exaggerates differences between layers. The slab's free faces can set its gap. The melt's height is fixed by an assumed volume for each oxide, which the added thickness mostly repeats.", "note": "This is one small glass. Its step scatters from glass to glass by 0.6 to 1.2 V, depending on the layer, so only the mean of many is a prediction. A state's shares are as the DFT code divides it among the atoms, and another division would give other shares.", "zero_of_the_shifts": "The blank only adds HfO₂ to HfO₂, which should shift nothing, yet its vacuum step lies 0.26 ± 0.05 V from that of the stack with no layer, for an unknown cause. So the zero of these shifts is unsure by about that much, and those from the blank were mostly more negative than the measured ones.", "threshold_shift_of_all_cells_V": {"mean": -0.781, "standard_error": 0.069, "cells": 127, "mean_from_the_stack_with_no_layer": -0.507}, "r2SCAN": {"vacuum_step_hafnia_less_silica_eV": -0.844, "slab_gap_eV": 3.591, "highest_filled_state_shares": {"O": 0.77, "Si": 0.02, "Hf": 0.02, "Pb": 0.19, "Sc": 0.0}, "lowest_empty_state_shares": {"O": 0.37, "Si": 0.01, "Hf": 0.04, "Pb": 0.58, "Sc": 0.0}, "threshold_shift_V": -1.541, "largest_force_left_eV_per_angstrom": 0.089, "dopants": {"Pb": {"effective_coordination_number": 4.22, "oxygen_bond_angstrom": 2.421, "share_of_its_oxygens_on_Si": 0.38, "share_of_its_oxygens_on_Hf": 0.62}, "Sc": {"effective_coordination_number": 4.74, "oxygen_bond_angstrom": 2.047, "share_of_its_oxygens_on_Si": 0.44, "share_of_its_oxygens_on_Hf": 0.56}}, "Si_O_Si_bridges": 44, "oxygens_on_one_Si": 8, "O_O_bonds": 0}, "structure_from_the_learned_potentials": {"cell_angstrom": [10.5, 10.5, 30.0], "elements": "O Si Si Si O O O Si O O O Si Si O Si O Si Si Si O Si O O Si O O O Si Si O O O O O Si O O Si O O Si O O O O Si O O Si O O O O Si O Si O O O Si Si O O Si O O O O O O O O Hf O O Hf O O O O Hf O O Hf Hf O Hf O O O Hf O Hf O O O O O Hf O Hf O O O Hf O O Hf O O Hf Hf O O Hf O O O O Hf Hf O O O O Hf O Hf O O Hf O O O Hf O O O Hf O Hf O O Hf O O O Pb O O Pb Pb O Pb Sc O O O Sc Pb Pb", "tags": "11100011111001000110111001011001110001011000001100101011000001110010000121212211121221122211111221212111221211112122221122111122221211222222112111111111111111111", "positions_angstrom": [[2.345, 9.174, 13.47], [4.247, 4.175, 11.668], [6.44, 7.284, 9.489], [1.159, 3.825, 6.273], [6.919, 7.622, 6.288], [6.469, 1.469, 6.51], [10.312, 4.252, 10.235], [10.096, 4.404, 11.852], [9.482, 0.787, 13.212], [7.53, 1.037, 11.487], [0.478, 3.114, 12.364], [8.874, 3.632, 6.598], [10.361, 4.846, 8.773], [3.139, 6.158, 15.225], [3.841, 4.795, 6.076], [1.033, 4.197, 7.859], [7.846, 0.888, 7.187], [7.027, 1.474, 10.009], [4.74, 9.925, 10.175], [4.77, 3.497, 5.678], [7.151, 4.396, 11.008], [8.49, 9.168, 12.094], [0.006, 0.628, 15.641], [8.081, 8.376, 7.172], [1.217, 0.791, 8.509], [8.444, 4.312, 11.982], [1.856, 8.238, 7.69], [1.949, 2.741, 12.912], [0.579, 10.433, 9.754], [8.982, 2.022, 6.892], [10.392, 9.069, 9.142], [3.267, 2.926, 11.952], [5.56, 8.47, 10.258], [5.852, 4.024, 11.957], [2.26, 1.358, 7.407], [3.602, 4.779, 7.676], [3.718, 9.927, 8.9], [8.884, 0.205, 11.816], [2.317, 4.683, 5.484], [7.251, 3.1, 10.007], [3.461, 4.9, 14.3], [7.567, 8.204, 8.732], [1.594, 2.268, 6.258], [10.159, 4.002, 5.646], [4.715, 6.122, 5.755], [6.066, 3.047, 6.561], [4.046, 10.128, 11.636], [5.536, 0.834, 9.942], [0.318, 7.854, 8.166], [0.245, 6.421, 8.939], [1.645, 10.067, 10.936], [8.157, 9.908, 6.631], [2.228, 3.745, 14.182], [4.162, 3.597, 8.618], [9.878, 0.623, 10.582], [2.555, 10.256, 12.309], [7.372, 3.883, 6.036], [3.384, 2.216, 8.219], [7.768, 0.681, 8.773], [3.17, 9.232, 7.524], [5.41, 7.195, 6.765], [4.121, 4.295, 10.065], [6.936, 5.947, 10.379], [9.544, 10.366, 14.561], [5.585, 6.609, 8.28], [2.811, 0.039, 6.63], [3.786, 5.323, 12.726], [9.612, 7.793, 7.045], [8.996, 4.578, 7.921], [4.389, 8.449, 6.833], [5.712, 3.369, 8.132], [2.061, 1.128, 13.099], [4.282, 10.492, 24.087], [4.049, 7.279, 18.362], [5.754, 10.493, 22.702], [3.325, 0.004, 20.39], [2.99, 8.75, 24.459], [8.274, 6.992, 22.508], [4.575, 0.099, 18.608], [7.111, 8.817, 20.863], [0.562, 1.707, 19.469], [8.278, 3.492, 22.509], [1.384, 8.577, 16.973], [4.282, 3.493, 24.09], [6.866, 5.246, 22.994], [4.401, 8.715, 20.43], [0.741, 4.98, 19.057], [5.749, 6.994, 22.7], [0.183, 1.742, 24.51], [0.183, 8.744, 24.513], [5.847, 1.761, 19.097], [6.992, 7.179, 18.798], [8.42, 3.539, 20.335], [7.11, 1.705, 20.807], [1.864, 5.149, 20.809], [3.029, 10.494, 22.502], [5.43, 8.742, 24.515], [1.858, 8.836, 20.768], [9.534, 3.492, 24.09], [4.63, 3.981, 14.993], [1.616, 5.247, 22.988], [1.922, 1.704, 20.953], [9.589, 1.684, 20.784], [7.153, 10.498, 18.774], [1.619, 1.745, 22.987], [0.498, 6.996, 22.697], [5.955, 1.743, 16.859], [6.869, 1.743, 22.995], [4.454, 1.725, 20.649], [1.503, 6.99, 19.038], [4.826, 0.184, 16.354], [8.172, 6.986, 20.392], [5.754, 3.494, 22.703], [7.183, 5.197, 20.898], [1.618, 8.745, 22.986], [0.503, 10.494, 22.696], [0.181, 5.244, 24.513], [5.428, 5.244, 24.516], [9.498, 5.507, 19.939], [3.383, 3.504, 20.397], [9.532, 6.994, 24.09], [8.28, 10.487, 22.51], [4.342, 5.314, 20.218], [7.184, 3.32, 18.806], [9.879, 0.146, 18.716], [8.434, 10.415, 20.362], [3.027, 3.495, 22.506], [9.537, 10.491, 24.089], [8.24, 5.246, 24.464], [8.243, 1.745, 24.465], [0.761, 8.955, 18.957], [2.987, 5.249, 24.459], [1.895, 0.15, 18.941], [9.936, 3.309, 18.838], [6.868, 8.743, 22.993], [3.022, 7.003, 22.504], [0.502, 3.496, 22.698], [2.99, 1.746, 24.458], [4.279, 6.995, 24.088], [5.431, 1.743, 24.516], [3.191, 7.005, 20.3], [9.556, 8.537, 20.028], [8.24, 8.743, 24.466], [5.685, 8.717, 18.76], [5.399, 0.473, 14.426], [5.577, 8.914, 16.739], [2.927, 0.546, 16.094], [6.574, 9.12, 13.874], [8.048, 10.251, 15.2], [10.3, 8.947, 14.376], [0.163, 7.9, 12.329], [8.52, 1.23, 17.052], [1.461, 5.176, 17.217], [6.32, 2.566, 14.542], [2.481, 6.861, 16.998], [0.07, 5.712, 12.59], [1.915, 3.255, 18.999], [4.433, 3.196, 18.597], [1.565, 9.798, 15.333], [5.707, 5.178, 18.244], [2.81, 3.025, 16.726]]}, "structure_after_r2SCAN": {"cell_angstrom": [10.5, 10.5, 30.0], "elements": "O Si Si Si O O O Si O O O Si Si O Si O Si Si Si O Si O O Si O O O Si Si O O O O O Si O O Si O O Si O O O O Si O O Si O O O O Si O Si O O O Si Si O O Si O O O O O O O O Hf O O Hf O O O O Hf O O Hf Hf O Hf O O O Hf O Hf O O O O O Hf O Hf O O O Hf O O Hf O O Hf Hf O O Hf O O O O Hf Hf O O O O Hf O Hf O O Hf O O O Hf O O O Hf O Hf O O Hf O O O Pb O O Pb Pb O Pb Sc O O O Sc Pb Pb", "tags": "11100011111001000110111001011001110001011000001100101011000001110010000121212211121221122211111221212111221211112122221122111122221211222222112111111111111111111", "positions_angstrom": [[2.25, 8.898, 13.276], [4.272, 4.009, 11.645], [6.454, 7.259, 9.489], [1.159, 3.825, 6.273], [6.919, 7.622, 6.288], [6.469, 1.469, 6.51], [10.337, 4.217, 10.216], [10.137, 4.278, 11.836], [9.6, 0.5, 13.176], [7.586, 1.028, 11.512], [0.496, 2.943, 12.279], [8.874, 3.632, 6.598], [10.361, 4.846, 8.773], [3.274, 5.844, 15.178], [3.841, 4.795, 6.076], [1.033, 4.197, 7.859], [7.846, 0.888, 7.187], [7.054, 1.444, 10.032], [4.747, 9.887, 10.174], [4.77, 3.497, 5.678], [7.181, 4.341, 10.988], [8.449, 9.069, 11.904], [0.094, 0.074, 15.579], [8.081, 8.376, 7.172], [1.217, 0.791, 8.509], [8.48, 4.263, 11.957], [1.856, 8.238, 7.69], [1.963, 2.546, 12.837], [0.579, 10.426, 9.735], [8.982, 2.022, 6.892], [10.392, 9.069, 9.142], [3.287, 2.745, 11.875], [5.566, 8.434, 10.255], [5.881, 3.895, 11.891], [2.26, 1.358, 7.407], [3.602, 4.779, 7.676], [3.718, 9.927, 8.9], [8.904, 0.108, 11.762], [2.317, 4.683, 5.484], [7.305, 3.06, 9.969], [3.526, 4.558, 14.287], [7.567, 8.204, 8.732], [1.594, 2.268, 6.258], [10.159, 4.002, 5.646], [4.715, 6.122, 5.755], [6.066, 3.047, 6.561], [4.036, 10.032, 11.621], [5.562, 0.794, 9.995], [0.318, 7.854, 8.166], [0.245, 6.421, 8.939], [1.643, 10.0, 10.878], [8.157, 9.908, 6.631], [2.227, 3.5, 14.136], [4.162, 3.597, 8.618], [9.882, 0.619, 10.552], [2.536, 10.095, 12.256], [7.372, 3.883, 6.036], [3.384, 2.216, 8.219], [7.768, 0.681, 8.773], [3.17, 9.232, 7.524], [5.41, 7.195, 6.765], [4.096, 4.266, 10.068], [6.954, 5.912, 10.376], [9.603, 9.96, 14.44], [5.585, 6.609, 8.28], [2.811, 0.039, 6.63], [3.82, 5.094, 12.749], [9.612, 7.793, 7.045], [8.996, 4.578, 7.921], [4.389, 8.449, 6.833], [5.712, 3.369, 8.132], [2.095, 0.949, 13.078], [4.41, 9.8, 23.936], [4.154, 6.639, 18.242], [5.882, 9.801, 22.551], [3.429, -0.678, 20.243], [3.117, 8.057, 24.308], [8.402, 6.299, 22.357], [4.663, -0.57, 18.462], [7.214, 8.138, 20.703], [0.662, 1.016, 19.335], [8.406, 2.8, 22.358], [1.356, 7.908, 16.863], [4.41, 2.8, 23.939], [6.994, 4.553, 22.843], [4.514, 8.046, 20.301], [0.855, 4.294, 18.906], [5.877, 6.301, 22.549], [0.311, 1.05, 24.359], [0.31, 8.051, 24.362], [5.924, 1.09, 18.958], [7.087, 6.497, 18.642], [8.522, 2.866, 20.178], [7.218, 1.024, 20.65], [1.961, 4.449, 20.657], [3.157, 9.801, 22.35], [5.558, 8.049, 24.364], [1.969, 8.147, 20.633], [9.662, 2.8, 23.939], [4.638, 3.541, 14.931], [1.744, 4.554, 22.837], [2.038, 1.02, 20.801], [9.704, 1.009, 20.65], [7.242, 9.846, 18.618], [1.747, 1.052, 22.836], [0.626, 6.303, 22.546], [6.005, 1.116, 16.704], [6.997, 1.05, 22.844], [4.562, 1.05, 20.511], [1.599, 6.309, 18.921], [4.922, -0.495, 16.207], [8.271, 6.301, 20.24], [5.882, 2.801, 22.552], [7.299, 4.505, 20.74], [1.746, 8.053, 22.834], [0.631, 9.802, 22.545], [0.308, 4.552, 24.362], [5.555, 4.552, 24.365], [9.593, 4.839, 19.737], [3.476, 2.821, 20.248], [9.66, 6.301, 23.939], [8.408, 9.794, 22.358], [4.438, 4.638, 20.068], [7.281, 2.637, 18.651], [9.956, -0.534, 18.592], [8.521, 9.741, 20.214], [3.155, 2.803, 22.355], [9.665, 9.798, 23.938], [8.368, 4.553, 24.312], [8.371, 1.053, 24.314], [0.828, 8.274, 18.845], [3.115, 4.556, 24.308], [1.982, -0.551, 18.808], [10.032, 2.621, 18.681], [6.995, 8.051, 22.842], [3.15, 6.31, 22.353], [0.629, 2.803, 22.546], [3.118, 1.053, 24.307], [4.407, 6.302, 23.937], [5.558, 1.05, 24.365], [3.304, 6.338, 20.172], [9.643, 7.848, 19.902], [8.368, 8.05, 24.315], [5.797, 8.051, 18.615], [5.441, -0.129, 14.278], [5.712, 8.268, 16.601], [3.014, -0.219, 15.974], [6.742, 8.631, 13.644], [8.09, 9.867, 15.024], [10.247, 8.501, 14.17], [0.213, 7.686, 12.104], [8.591, 0.712, 16.987], [1.682, 4.476, 17.097], [6.304, 1.982, 14.471], [2.56, 6.269, 16.95], [0.176, 5.548, 12.596], [2.006, 2.56, 18.851], [4.514, 2.528, 18.447], [1.563, 9.174, 15.26], [5.788, 4.52, 18.075], [2.894, 2.406, 16.57]]}, "run_times": ["melt and quench of 2 cells with the learned potential PET-MAD, 64 runs (161 atoms): 2,574 to 8,389 s each on 4 vCPUs (AMD EPYC, Intel Xeon).", "r²SCAN relaxation, 128 runs (161 atoms): 114 to 1,259 s each on 16 vCPUs (AMD EPYC, Intel Xeon).", "HSE06 single point, 4 runs (161 atoms): 429 to 962 s each on 16 vCPUs (AMD EPYC, Intel Xeon)."]}